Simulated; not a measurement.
{"formula": "BaAgBi3", "space_group": "Pmn2_1", "property": "orbital make-up of the electronic states", "method": {"name": "r²SCAN+rVV10, with Löwdin's projections of the states", "program": "our DFT code", "known_error": "In our tests on 61 crystals, our DFT code and VASP agreed within 0.05 eV on a centre and 1 point on a share nine times in ten, but another choice of orbitals often changes a share by 10 to 60% of itself, and typically moves a centre by 0.1 eV, or by 0.3 for an early metal's d and 0.7 for a metal's p."}, "notes": ["Our DFT code projects the states on free atoms' orbitals, made orthogonal by Löwdin's method, and our own script averages over energy, so counts and shares are approximate.", "A shell's centre is the mean energy of the middle 80% of its filled states, over all its element's atoms, and its marks are the means around their 10% and 90% points. Its count includes its share of the bonds, so a formally empty shell has one too.", "Energies are from the Fermi level, and states are counted down to −12 eV, or −17 for Ba 5p, Bi 6s and Bi 6p. A shell may have gaps between its marks, so its centre is a mean and needn't be a level. Weight in a distant band can pull a mark far out, and the centre too.", "Densities of states are of both spins, and are converged to about 5%, except beside narrow peaks and in dips. Those at the Fermi level are averaged over about 0.1 eV, so beside a steep edge they take in its tail.", "The rest of the states lies in shells that aren't named, such as most elements' outer s, or in no orbital, as between the atoms. Most metals' empty p shells aren't projected on, so their neighbours' counts and shares take in part of that weight.", "The empty d shell of Ba is projected on for the shares, and not for the counts.", "The d shell of Ba is wide enough to take in part of the neighbours' states, so its weight at the Fermi level can be too high.", "These states are calculated without spin–orbit coupling, which would split Ba 5p and Bi 6p."], "structure": {"cell": {"a": 6.847, "b": 6.914, "c": 6.891}, "sites": [["Ba", "2a", 0, 0.2326, 0], ["Ag", "2a", 0, 0.6283, 0.3222], ["Bi", "2a", 0, 0.9133, 0.6207], ["Bi", "4b", 0.2451, 0.2912, 0.479]], "relaxed_in": "r²SCAN+rVV10", "starting_structure": "a calculated one from the Alexandria database"}, "values": {"filled_shells": {"Ba 5p": {"electrons_per_atom": 6.0, "centre_eV": -14.06, "lower_mark_eV": -14.2, "upper_mark_eV": -13.5}, "Ag 4d": {"electrons_per_atom": 9.8, "centre_eV": -4.83, "lower_mark_eV": -5.1, "upper_mark_eV": -4.1}, "Bi 6s": {"electrons_per_atom": 1.9, "centre_eV": -10.8, "lower_mark_eV": -12.2, "upper_mark_eV": -6.9}, "Bi 6p": {"electrons_per_atom": 3.6, "centre_eV": -2.43, "lower_mark_eV": -5.8, "upper_mark_eV": -0.5}}, "states_at_the_fermi_level_per_eV_per_atom": 0.43, "mean_states_per_eV_per_atom_in_ranges_from_the_fermi_level": {"−1.5 to 0 eV": 0.54, "−0.3 to 0 eV": 0.54, "0 to 0.3 eV": 0.31, "0 to 1.5 eV": 0.41}, "shares_at_the_fermi_level_percent": {"Bi 6p": 73, "Ba 5d": 13, "Bi 6s": 4, "Ag 4d": 3, "the rest": 6}, "states_at_the_fermi_level_per_eV_per_atom_of_its_element": {"Ba 5d": 0.28, "Ag 4d": 0.062, "Bi 6s": 0.032, "Bi 6p": 0.53}}, "ground_state": {"method": "r²SCAN+rVV10", "program": "our DFT code", "energy_above_hull_meV_per_atom": 93, "magnetic_order": "none"}, "notes_on_the_results": {"notes": ["Within 1.5 eV of the Fermi level the density of states, per eV and atom and averaged over about 0.1 eV, is highest (0.72) at −1.00 eV. It stays above half of that from −1.43 to +0.03 eV. Within 1.5 eV of the Fermi level it is lowest (0.29) at +0.60 eV."]}, "run_times": {"this_property": ["Our DFT code, r²SCAN+rVV10 single point with density of states, 2 runs (10 atoms, 5×5×5 k-mesh, 10×10×10 k-mesh for the density of states): 76 to 90 s each on 16 vCPUs (AMD EPYC).", "Of these, the runs added for the analysis of the shells (methods run: r²SCAN+rVV10) used 24 vCPU-minutes.", "Of these, the runs added for the analysis of the Fermi level (methods run: r²SCAN+rVV10) used 20 vCPU-minutes.", "A calculation may also rest on runs that weren't added for it."]}}